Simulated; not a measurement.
{"material": "amorphous Sr₀.₈Si₀.₂O₁.₂ on InP", "family": "amorphous insulators on silicon, germanium and other cubic channels", "design": {"channel": "InP", "host": "Sr", "guest": "Si", "share": 0.2, "nitrogen": 0}, "what": "one periodic stack of amorphous Sr₀.₈Si₀.₂O₁.₂ and InP(001), with two interfaces", "formula": "In48Sr52O90P40Si13", "method": "A stack is periodic, with two abrupt interfaces on InP(001), and has no native oxide, interlayer, hydrogen or fixed charge. Both of the channel's faces end in In. The insulator has just enough extra anions to take the electrons of the faces' cut bonds. The insulator was melted and quenched between the faces by the learned potential PET-MAD, with every mass set to 25 u, under restraints that keep the channel whole, its back bonds free of anions, the anions apart and the film unpolarised. Then r²SCAN relaxed it for up to about eight steps at one k-point, with the channel's inner planes held, and lined up the two sides by the potentials at their atoms. The insulator's edges are medians over 6 cells of the glass alone, which PET-MAD quenched and r²SCAN relaxed. They are from PBE0 with 1/ε∞ of exact exchange, in one snapshot of PET-MAD's zero-point and 300 K vibrations. The channel's edges are HSE06's at r²SCAN's lattice, with the valence edge raised as spin–orbit coupling raises r²SCAN's. The code is our DFT code, but for the channel's lattice and spin–orbit shift and the glass's ε∞, which are VASP's.", "check_against_measurements": {"summary": "This method failed its check, against internal photoemission from one group on 12 channels and photoemission from seven groups on silicon. Between channels, a change in the insulator's conduction edge over the channel's valence edge was 0.68 eV off (root mean square), where 0.5 was allowed and predicting no change gives 0.70. A change of insulator was 0.69 eV off for electrons, against 0.64, and 0.87 for holes, against 0.92. Without silica, both were about twice as far off as predicting no change. Against internal photoemission, the conduction edges of insulators other than silica lay 0.5 eV too low on silicon, on average, and 0.5 eV too high on germanium. Barriers for holes were 0.7 eV too high on average, and Al₂O₃'s and HfO₂'s on silicon 0.9 to 2.3 eV too high. Nine of the alloy channels weren't compared, SiGe among them. The channel's gap, which the barrier for electrons subtracts, is unchecked, as are the density, the permittivity and the bonds.", "properties": {}}, "caveats": ["The potential feels no long-range field, and it sets where the ions near the interface end up, and so the interface's dipole. Melting eight pairs again in r²SCAN moved their mean barriers by up to 0.7 eV, and the standard errors leave that out.", "A stack has a gap if r²SCAN gives it over 0.3 eV at its one k-point. The others are averaged in, and the mean is unsound if they are the majority.", "By our own rule, a cell is partly crystallised if its cations' strongest Bragg peak is over half a perfect crystal's. Glassy ones have 0.15 to 0.4 of it, and some lie between.", "The hybrid's gaps of these glasses can miss those of real films by about 2 eV either way. Silica's is 9.9 eV against a measured 8.9 (Afanas'ev and Stesmans, 2000)."], "this_stack": {"electron_barrier_ev": 2.231, "hole_barrier_ev": 1.528, "r2scan_gap_at_one_k_point_ev": 1.586}, "mean_of_all_stacks": {"electron_barrier_ev": 2.122, "hole_barrier_ev": 1.636, "percent_with_a_gap": 100.0}, "partly_crystallised": false, "strongest_bragg_peak_of_the_cations": 0.206, "mean_atom_of_the_channel_faces": {"bonds_to_insulator_anions": 2.188, "bonds_to_insulator_cations": 0.062, "bonds_along_the_face": 0.0, "share_with_under_four_bonds": 0.0}, "largest_force_left_ev_angstrom": 0.357, "quench_ps": 13.8, "structure_from_learned_potential": {"lattice_angstrom": [[11.81, 0.0, 0.0], [0.0, 11.81, 0.0], [0.0, 0.0, 35.964]], "sites_fractional": [["In", 0.9731, 0.9606, 0.4198], ["In", 0.2686, 0.3052, 0.4206], ["In", 0.0355, 0.5431, 0.417], ["In", 0.2604, 0.775, 0.4062], ["In", 0.4905, 0.0055, 0.3993], ["In", 0.706, 0.2177, 0.4109], ["In", 0.4997, 0.4929, 0.4047], ["In", 0.7546, 0.7598, 0.4149], ["P", 0.1264, 0.3884, 0.3737], ["P", 0.3571, 0.147, 0.3715], ["P", 0.116, 0.8863, 0.3702], ["P", 0.3761, 0.6318, 0.3689], ["P", 0.6244, 0.3657, 0.3667], ["P", 0.8748, 0.1182, 0.3772], ["P", 0.6303, 0.8736, 0.3687], ["P", 0.8777, 0.6261, 0.3741], ["In", 0.0015, 0.2511, 0.3319], ["In", 0.2482, 0.0068, 0.3294], ["In", 0.9983, 0.7494, 0.3297], ["In", 0.2504, 0.502, 0.3286], ["In", 0.4941, 0.2475, 0.3273], ["In", 0.7549, 0.0023, 0.329], ["In", 0.5032, 0.7511, 0.3277], ["In", 0.7545, 0.5012, 0.3302], ["P", 0.125, 0.125, 0.2873], ["P", 0.375, 0.375, 0.2873], ["P", 0.125, 0.625, 0.2873], ["P", 0.375, 0.875, 0.2873], ["P", 0.625, 0.125, 0.2873], ["P", 0.875, 0.375, 0.2873], ["P", 0.625, 0.625, 0.2873], ["P", 0.875, 0.875, 0.2873], ["In", 0.0, 0.0, 0.2463], ["In", 0.25, 0.25, 0.2463], ["In", 0.0, 0.5, 0.2463], ["In", 0.25, 0.75, 0.2463], ["In", 0.5, 0.0, 0.2463], ["In", 0.75, 0.25, 0.2463], ["In", 0.5, 0.5, 0.2463], ["In", 0.75, 0.75, 0.2463], ["P", 0.125, 0.375, 0.2052], ["P", 0.375, 0.125, 0.2052], ["P", 0.125, 0.875, 0.2052], ["P", 0.375, 0.625, 0.2052], ["P", 0.625, 0.375, 0.2052], ["P", 0.875, 0.125, 0.2052], ["P", 0.625, 0.875, 0.2052], ["P", 0.875, 0.625, 0.2052], ["In", 0.0, 0.25, 0.1642], ["In", 0.25, 0.0, 0.1642], ["In", 0.0, 0.75, 0.1642], ["In", 0.25, 0.5, 0.1642], ["In", 0.5, 0.25, 0.1642], ["In", 0.75, 0.0, 0.1642], ["In", 0.5, 0.75, 0.1642], ["In", 0.75, 0.5, 0.1642], ["P", 0.125, 0.125, 0.1231], ["P", 0.375, 0.375, 0.1231], ["P", 0.125, 0.625, 0.1231], ["P", 0.375, 0.875, 0.1231], ["P", 0.625, 0.125, 0.1231], ["P", 0.875, 0.375, 0.1231], ["P", 0.625, 0.625, 0.1231], ["P", 0.875, 0.875, 0.1231], ["In", 0.0025, 0.0009, 0.082], ["In", 0.2509, 0.2507, 0.0795], ["In", 0.0021, 0.4996, 0.082], ["In", 0.2494, 0.7516, 0.0808], ["In", 0.5003, 0.9995, 0.0813], ["In", 0.7524, 0.2472, 0.0832], ["In", 0.4961, 0.5, 0.0817], ["In", 0.7486, 0.7499, 0.0819], ["P", 0.1226, 0.3815, 0.0348], ["P", 0.386, 0.1315, 0.0381], ["P", 0.1244, 0.8819, 0.0391], ["P", 0.3694, 0.6213, 0.0397], ["P", 0.6206, 0.3649, 0.0441], ["P", 0.8824, 0.1292, 0.0396], ["P", 0.6193, 0.8663, 0.0397], ["P", 0.8762, 0.6249, 0.0412], ["In", 0.9635, 0.2864, 0.9977], ["In", 0.2763, 0.9855, 0.0018], ["In", 0.9968, 0.7542, 0.9997], ["In", 0.2273, 0.5337, 0.9946], ["In", 0.5403, 0.2303, 0.9953], ["In", 0.7543, 0.9945, 0.005], ["In", 0.4956, 0.737, 0.9957], ["In", 0.7395, 0.4959, 0.0058], ["Sr", 0.251, 0.0414, 0.4689], ["Sr", 0.0754, 0.8032, 0.4947], ["O", 0.2991, 0.0686, 0.9493], ["O", 0.0484, 0.0831, 0.8258], ["O", 0.8892, 0.4211, 0.6483], ["O", 0.132, 0.3914, 0.8583], ["Sr", 0.689, 0.2598, 0.765], ["O", 0.3155, 0.0691, 0.6912], ["O", 0.604, 0.3841, 0.6264], ["Si", 0.015, 0.6141, 0.5633], ["O", 0.0414, 0.0196, 0.47], ["O", 0.2031, 0.1422, 0.8896], ["O", 0.4994, 0.8314, 0.6248], ["O", 0.8339, 0.5304, 0.9508], ["Sr", 0.6629, 0.9756, 0.7448], ["O", 0.5972, 0.2163, 0.8397], ["Sr", 0.492, 0.0172, 0.6659], ["Sr", 0.3215, 0.239, 0.5489], ["O", 0.9838, 0.4531, 0.7121], ["O", 0.2, 0.7987, 0.7821], ["Sr", 0.7627, 0.5153, 0.605], ["Sr", 0.9697, 0.8332, 0.7067], ["O", 0.2067, 0.5743, 0.7709], ["Sr", 0.0704, 0.5481, 0.9112], ["O", 0.1942, 0.6577, 0.8686], ["O", 0.5285, 0.7568, 0.9374], ["O", 0.6191, 0.9888, 0.8872], ["O", 0.0762, 0.9914, 0.7231], ["Sr", 0.7981, 0.0194, 0.8405], ["Sr", 0.216, 0.2224, 0.8236], ["Sr", 0.8181, 0.7596, 0.7958], ["O", 0.9211, 0.2691, 0.5241], ["O", 0.3685, 0.3709, 0.6926], ["Si", 0.8071, 0.2536, 0.5513], ["Sr", 0.5689, 0.4173, 0.6919], ["O", 0.4806, 0.8545, 0.7131], ["Sr", 0.503, 0.5156, 0.9325], ["Sr", 0.2658, 0.5859, 0.5824], ["O", 0.3618, 0.8512, 0.9795], ["O", 0.5544, 0.1644, 0.6193], ["O", 0.0544, 0.8975, 0.6385], ["O", 0.7984, 0.3325, 0.9762], ["O", 0.7955, 0.0956, 0.7777], ["Sr", 0.6714, 0.0234, 0.5799], ["O", 0.6529, 0.7734, 0.4653], ["O", 0.3854, 0.3235, 0.6191], ["Si", 0.8848, 0.7217, 0.8768], ["O", 0.6172, 0.8692, 0.8056], ["O", 0.5701, 0.6121, 0.6974], ["O", 0.6327, 0.5854, 0.43], ["Sr", 0.8168, 0.5853, 0.7255], ["O", 0.4694, 0.6495, 0.48], ["Sr", 0.7549, 0.7703, 0.5283], ["O", 0.7242, 0.9745, 0.6493], ["Sr", 0.6768, 0.1874, 0.9085], ["Sr", 0.7445, 0.7184, 0.9488], ["Sr", 0.7012, 0.5129, 0.8475], ["O", 0.8901, 0.8273, 0.4449], ["Sr", 0.7418, 0.1768, 0.6582], ["O", 0.8481, 0.1984, 0.5916], ["Sr", 0.3821, 0.2073, 0.735], ["Sr", 0.3374, 0.5257, 0.8412], ["O", 0.2725, 0.8313, 0.5006], ["O", 0.5141, 0.3624, 0.7891], ["O", 0.1802, 0.2531, 0.7591], ["Sr", 0.2681, 0.9138, 0.7301], ["Sr", 0.314, 0.2958, 0.9175], ["O", 0.7586, 0.2905, 0.4587], ["O", 0.5144, 0.301, 0.5612], ["Si", 0.1499, 0.6948, 0.7569], ["O", 0.791, 0.3704, 0.899], ["Sr", 0.5745, 0.1986, 0.4954], ["Sr", 0.1296, 0.1037, 0.6717], ["O", 0.12, 0.659, 0.9709], ["O", 0.5519, 0.8461, 0.5525], ["O", 0.6664, 0.5846, 0.5042], ["Sr", 0.0226, 0.3043, 0.6103], ["Sr", 0.6648, 0.7762, 0.6713], ["Si", 0.6017, 0.6438, 0.4697], ["O", 0.4016, 0.0669, 0.5155], ["Sr", 0.5133, 0.4964, 0.5404], ["Sr", 0.1205, 0.8868, 0.8379], ["O", 0.28, 0.516, 0.6453], ["O", 0.2422, 0.7824, 0.6137], ["Sr", 0.4988, 0.9677, 0.9403], ["Sr", 0.1087, 0.3816, 0.5206], ["Sr", 0.5613, 0.7091, 0.7575], ["Sr", 0.8606, 0.8409, 0.6173], ["O", 0.9178, 0.8388, 0.8535], ["O", 0.0094, 0.6891, 0.7628], ["Si", 0.1177, 0.8331, 0.6044], ["Sr", 0.9878, 0.0637, 0.5462], ["O", 0.0477, 0.4991, 0.5864], ["Sr", 0.0686, 0.5419, 0.8195], ["Si", 0.8485, 0.3994, 0.9382], ["Sr", 0.0001, 0.1309, 0.7618], ["Si", 0.5217, 0.2923, 0.6063], ["O", 0.6771, 0.716, 0.5974], ["O", 0.1755, 0.7184, 0.7121], ["O", 0.7249, 0.1577, 0.5334], ["O", 0.6381, 0.0933, 0.9743], ["O", 0.9433, 0.2344, 0.6857], ["Sr", 0.9507, 0.9441, 0.9224], ["Sr", 0.2661, 0.7537, 0.9244], ["Sr", 0.2821, 0.5867, 0.4824], ["O", 0.3687, 0.9046, 0.4276], ["Sr", 0.47, 0.8665, 0.486], ["O", 0.1207, 0.907, 0.5663], ["Sr", 0.4988, 0.019, 0.8368], ["O", 0.1824, 0.3174, 0.6555], ["Sr", 0.0394, 0.5786, 0.6553], ["O", 0.3516, 0.9617, 0.8856], ["O", 0.9405, 0.7333, 0.9175], ["Sr", 0.3283, 0.9071, 0.5597], ["O", 0.5863, 0.1059, 0.4349], ["O", 0.3075, 0.4513, 0.5334], ["O", 0.7528, 0.3802, 0.554], ["O", 0.7215, 0.5898, 0.7863], ["O", 0.8863, 0.6189, 0.5495], ["O", 0.8617, 0.1041, 0.8976], ["O", 0.6136, 0.596, 0.9836], ["O", 0.5046, 0.3006, 0.9446], ["O", 0.4092, 0.168, 0.8028], ["Sr", 0.9689, 0.2322, 0.4577], ["Si", 0.2489, 0.0263, 0.9084], ["Sr", 0.8191, 0.4544, 0.4943], ["O", 0.2921, 0.4977, 0.9422], ["O", 0.7743, 0.3697, 0.7103], ["O", 0.7467, 0.7122, 0.8797], ["O", 0.5898, 0.1624, 0.715], ["Sr", 0.5648, 0.7793, 0.8696], ["O", 0.1313, 0.2113, 0.5636], ["Si", 0.3044, 0.3803, 0.6524], ["O", 0.1502, 0.9302, 0.9123], ["O", 0.0359, 0.7161, 0.5957], ["O", 0.4619, 0.6536, 0.5806], ["Si", 0.4819, 0.2745, 0.8222], ["O", 0.9191, 0.6063, 0.8554], ["O", 0.3964, 0.3265, 0.8541], ["Si", 0.547, 0.76, 0.5889], ["O", 0.1477, 0.6702, 0.4381], ["O", 0.0041, 0.4466, 0.4633], ["Sr", 0.0057, 0.2282, 0.8793], ["O", 0.1909, 0.2434, 0.4676], ["O", 0.8711, 0.6856, 0.6652], ["O", 0.3878, 0.4177, 0.4415], ["Sr", 0.1803, 0.417, 0.7259], ["Si", 0.9003, 0.365, 0.6899], ["O", 0.1095, 0.6274, 0.5309], ["O", 0.8403, 0.9222, 0.5583], ["O", 0.5138, 0.5789, 0.8681], ["O", 0.8651, 0.8723, 0.9796], ["O", 0.7639, 0.7992, 0.7331], ["Sr", 0.381, 0.7029, 0.6669], ["O", 0.9834, 0.3542, 0.9409]]}, "structure_after_r2scan": {"lattice_angstrom": [[11.81, 0.0, 0.0], [0.0, 11.81, 0.0], [0.0, 0.0, 35.964]], "sites_fractional": [["In", 0.9785, 0.9591, 0.4203], ["In", 0.2662, 0.2928, 0.4175], ["In", 0.0373, 0.5398, 0.4179], ["In", 0.266, 0.7669, 0.4078], ["In", 0.4896, 1.0, 0.4003], ["In", 0.7052, 0.2091, 0.4111], ["In", 0.5049, 0.4851, 0.405], ["In", 0.7593, 0.761, 0.4159], ["P", 0.1254, 0.388, 0.3729], ["P", 0.3583, 0.1407, 0.3707], ["P", 0.1198, 0.8788, 0.3712], ["P", 0.382, 0.627, 0.3694], ["P", 0.6282, 0.3598, 0.3664], ["P", 0.8765, 0.1137, 0.3767], ["P", 0.6316, 0.8712, 0.3694], ["P", 0.8771, 0.6241, 0.3751], ["In", 0.0001, 0.25, 0.3321], ["In", 0.2458, 0.0025, 0.3295], ["In", 0.9973, 0.7477, 0.3303], ["In", 0.2516, 0.5021, 0.3289], ["In", 0.4938, 0.2464, 0.3272], ["In", 0.7541, 0.0011, 0.3291], ["In", 0.5038, 0.7509, 0.3278], ["In", 0.7544, 0.5001, 0.3304], ["P", 0.125, 0.125, 0.2873], ["P", 0.375, 0.375, 0.2873], ["P", 0.125, 0.625, 0.2873], ["P", 0.375, 0.875, 0.2873], ["P", 0.625, 0.125, 0.2873], ["P", 0.875, 0.375, 0.2873], ["P", 0.625, 0.625, 0.2873], ["P", 0.875, 0.875, 0.2873], ["In", 0.0, 0.0, 0.2463], ["In", 0.25, 0.25, 0.2463], ["In", 0.0, 0.5, 0.2463], ["In", 0.25, 0.75, 0.2463], ["In", 0.5, 0.0, 0.2463], ["In", 0.75, 0.25, 0.2463], ["In", 0.5, 0.5, 0.2463], ["In", 0.75, 0.75, 0.2463], ["P", 0.125, 0.375, 0.2052], ["P", 0.375, 0.125, 0.2052], ["P", 0.125, 0.875, 0.2052], ["P", 0.375, 0.625, 0.2052], ["P", 0.625, 0.375, 0.2052], ["P", 0.875, 0.125, 0.2052], ["P", 0.625, 0.875, 0.2052], ["P", 0.875, 0.625, 0.2052], ["In", 0.0, 0.25, 0.1642], ["In", 0.25, 0.0, 0.1642], ["In", 0.0, 0.75, 0.1642], ["In", 0.25, 0.5, 0.1642], ["In", 0.5, 0.25, 0.1642], ["In", 0.75, 0.0, 0.1642], ["In", 0.5, 0.75, 0.1642], ["In", 0.75, 0.5, 0.1642], ["P", 0.125, 0.125, 0.1231], ["P", 0.375, 0.375, 0.1231], ["P", 0.125, 0.625, 0.1231], ["P", 0.375, 0.875, 0.1231], ["P", 0.625, 0.125, 0.1231], ["P", 0.875, 0.375, 0.1231], ["P", 0.625, 0.625, 0.1231], ["P", 0.875, 0.875, 0.1231], ["In", 0.004, 0.9987, 0.0811], ["In", 0.2505, 0.2513, 0.0801], ["In", 0.0015, 0.5004, 0.0815], ["In", 0.2469, 0.7532, 0.0797], ["In", 0.4996, 0.0006, 0.0813], ["In", 0.7535, 0.2466, 0.0829], ["In", 0.4958, 0.5003, 0.0815], ["In", 0.7517, 0.7481, 0.0815], ["P", 0.1228, 0.3795, 0.0357], ["P", 0.3881, 0.137, 0.0388], ["P", 0.1207, 0.8791, 0.0362], ["P", 0.3684, 0.6209, 0.0399], ["P", 0.6222, 0.3662, 0.0442], ["P", 0.8845, 0.1304, 0.0396], ["P", 0.6217, 0.8682, 0.041], ["P", 0.8788, 0.6252, 0.0395], ["In", 0.9636, 0.2892, 0.9977], ["In", 0.2769, 0.9923, 0.0027], ["In", 0.9943, 0.7477, 0.9933], ["In", 0.2281, 0.527, 0.9948], ["In", 0.5449, 0.2318, 0.9951], ["In", 0.7563, 0.9955, 0.0054], ["In", 0.4981, 0.7401, 0.998], ["In", 0.7374, 0.4982, 0.0052], ["Sr", 0.2531, 0.0408, 0.4719], ["Sr", 0.0845, 0.7858, 0.4933], ["O", 0.2987, 0.0698, 0.9492], ["O", 0.0219, 0.1295, 0.8272], ["O", 0.9088, 0.4164, 0.6548], ["O", 0.1325, 0.4042, 0.8556], ["Sr", 0.6944, 0.2518, 0.7676], ["O", 0.3303, 0.0543, 0.6955], ["O", 0.6013, 0.397, 0.6224], ["Si", 0.0283, 0.6125, 0.5669], ["O", 0.0431, 0.0199, 0.47], ["O", 0.2048, 0.1445, 0.8892], ["O", 0.5258, 0.8414, 0.6245], ["O", 0.8125, 0.5303, 0.9496], ["Sr", 0.6705, 0.9609, 0.7487], ["O", 0.6033, 0.2311, 0.8403], ["Sr", 0.5042, 0.0094, 0.6692], ["Sr", 0.3277, 0.2419, 0.5512], ["O", 0.9874, 0.4391, 0.7221], ["O", 0.2397, 0.7709, 0.7826], ["Sr", 0.7916, 0.5148, 0.6082], ["Sr", 0.9757, 0.8215, 0.7116], ["O", 0.1946, 0.5502, 0.7788], ["Sr", 0.0939, 0.5462, 0.9074], ["O", 0.2246, 0.6734, 0.8746], ["O", 0.5199, 0.754, 0.9375], ["O", 0.6319, 0.9852, 0.8894], ["O", 0.0865, 0.9776, 0.7288], ["Sr", 0.8444, 0.0331, 0.8417], ["Sr", 0.2151, 0.2225, 0.8231], ["Sr", 0.8221, 0.7458, 0.8016], ["O", 0.9229, 0.2697, 0.5238], ["O", 0.3802, 0.366, 0.694], ["Si", 0.8129, 0.255, 0.5526], ["Sr", 0.581, 0.4014, 0.6904], ["O", 0.4878, 0.83, 0.7097], ["Sr", 0.5023, 0.5193, 0.9328], ["Sr", 0.2783, 0.5896, 0.5815], ["O", 0.3721, 0.8614, 0.9837], ["O", 0.5808, 0.1674, 0.6271], ["O", 0.0743, 0.8678, 0.6493], ["O", 0.8008, 0.3293, 0.9745], ["O", 0.7988, 0.0833, 0.7784], ["Sr", 0.6892, 0.0218, 0.5843], ["O", 0.6561, 0.7609, 0.4645], ["O", 0.395, 0.3037, 0.6218], ["Si", 0.8982, 0.7223, 0.881], ["O", 0.6087, 0.8487, 0.8051], ["O", 0.6044, 0.5945, 0.6994], ["O", 0.6371, 0.5566, 0.4361], ["Sr", 0.8075, 0.5712, 0.7252], ["O", 0.4653, 0.6489, 0.4763], ["Sr", 0.7607, 0.771, 0.5287], ["O", 0.7556, 0.9602, 0.6514], ["Sr", 0.6899, 0.1829, 0.9106], ["Sr", 0.738, 0.7237, 0.9482], ["Sr", 0.6937, 0.489, 0.8497], ["O", 0.8964, 0.8248, 0.4451], ["Sr", 0.7623, 0.1564, 0.6658], ["O", 0.8575, 0.204, 0.5929], ["Sr", 0.3948, 0.1979, 0.7378], ["Sr", 0.3221, 0.529, 0.8396], ["O", 0.2686, 0.8506, 0.5046], ["O", 0.5131, 0.3536, 0.7852], ["O", 0.1901, 0.2363, 0.7559], ["Sr", 0.2735, 0.8839, 0.7259], ["Sr", 0.3278, 0.2916, 0.9163], ["O", 0.7593, 0.2772, 0.459], ["O", 0.5244, 0.2778, 0.564], ["Si", 0.157, 0.6763, 0.7634], ["O", 0.8069, 0.3669, 0.8974], ["Sr", 0.578, 0.1866, 0.4982], ["Sr", 0.1461, 0.1071, 0.6817], ["O", 0.1295, 0.6559, 0.9706], ["O", 0.5618, 0.8405, 0.5515], ["O", 0.6595, 0.5835, 0.5089], ["Sr", 0.0334, 0.2972, 0.6142], ["Sr", 0.6863, 0.7711, 0.6717], ["Si", 0.6001, 0.6336, 0.4718], ["O", 0.4059, 0.0684, 0.5172], ["Sr", 0.543, 0.4829, 0.5547], ["Sr", 0.1407, 0.8226, 0.8416], ["O", 0.2996, 0.5072, 0.6429], ["O", 0.2718, 0.7858, 0.6183], ["Sr", 0.5022, 0.9698, 0.9401], ["Sr", 0.1017, 0.3812, 0.5236], ["Sr", 0.5597, 0.7025, 0.7561], ["Sr", 0.8872, 0.826, 0.6152], ["O", 0.9287, 0.8433, 0.8596], ["O", 0.0241, 0.6993, 0.7764], ["Si", 0.1423, 0.8271, 0.6128], ["Sr", 0.9955, 0.0619, 0.5472], ["O", 0.0407, 0.4903, 0.5876], ["Sr", 0.0157, 0.5038, 0.8095], ["Si", 0.8504, 0.4033, 0.938], ["Sr", 0.0021, 0.1303, 0.7612], ["Si", 0.5331, 0.2834, 0.6089], ["O", 0.691, 0.7118, 0.5969], ["O", 0.1617, 0.6844, 0.7175], ["O", 0.7318, 0.156, 0.5361], ["O", 0.6391, 0.0929, 0.975], ["O", 0.9583, 0.2247, 0.6908], ["Sr", 0.9644, 0.9471, 0.9247], ["Sr", 0.2822, 0.7579, 0.9309], ["Sr", 0.2974, 0.5442, 0.4795], ["O", 0.3682, 0.9007, 0.4289], ["Sr", 0.4682, 0.8578, 0.4874], ["O", 0.1301, 0.9153, 0.5785], ["Sr", 0.5175, 0.0191, 0.8381], ["O", 0.1926, 0.3153, 0.6583], ["Sr", 0.0557, 0.576, 0.6608], ["O", 0.365, 0.9755, 0.8854], ["O", 0.9414, 0.7332, 0.9239], ["Sr", 0.3349, 0.9188, 0.5629], ["O", 0.5862, 0.0991, 0.4355], ["O", 0.3259, 0.4457, 0.5366], ["O", 0.7571, 0.3826, 0.5542], ["O", 0.7674, 0.5568, 0.7919], ["O", 0.9003, 0.6444, 0.557], ["O", 0.8774, 0.1094, 0.9035], ["O", 0.6103, 0.6011, 0.9854], ["O", 0.5148, 0.3005, 0.944], ["O", 0.4153, 0.1623, 0.8052], ["Sr", 0.9708, 0.2278, 0.4586], ["Si", 0.2543, 0.0284, 0.9071], ["Sr", 0.8061, 0.4466, 0.4901], ["O", 0.2952, 0.4863, 0.9434], ["O", 0.781, 0.3504, 0.7118], ["O", 0.761, 0.7007, 0.8785], ["O", 0.6015, 0.1428, 0.7178], ["Sr", 0.5714, 0.7703, 0.869], ["O", 0.1349, 0.2145, 0.5633], ["Si", 0.3168, 0.373, 0.6535], ["O", 0.1628, 0.9252, 0.9102], ["O", 0.075, 0.7028, 0.6001], ["O", 0.4736, 0.6552, 0.5872], ["Si", 0.4833, 0.2759, 0.8216], ["O", 0.9596, 0.6202, 0.859], ["O", 0.3952, 0.3316, 0.8518], ["Si", 0.5628, 0.7614, 0.5894], ["O", 0.1578, 0.6595, 0.4401], ["O", 0.9981, 0.4466, 0.464], ["Sr", 0.0114, 0.2438, 0.8832], ["O", 0.1891, 0.2452, 0.4661], ["O", 0.8809, 0.6757, 0.6656], ["O", 0.3871, 0.404, 0.4379], ["Sr", 0.1929, 0.4097, 0.7278], ["Si", 0.9122, 0.3545, 0.6955], ["O", 0.1173, 0.6156, 0.5324], ["O", 0.8493, 0.9226, 0.5592], ["O", 0.5186, 0.5736, 0.8677], ["O", 0.8611, 0.8732, 0.9794], ["O", 0.7679, 0.7814, 0.7373], ["Sr", 0.4161, 0.6888, 0.66], ["O", 0.9885, 0.3737, 0.9433]]}, "definitions": "The barrier for holes is the channel's valence edge less the insulator's, and that for electrons is the insulator's conduction edge less the channel's. By our own rule, the glass's valence edge passes over one filled level for every 20 anions, which in oxides usually puts it 0.2 to 0.7 eV under the highest, and with nitrogen can put it further. Its conduction edge passes over up to as many empty levels that are spread over fewer than ten atoms.", "run_times": ["r²SCAN and HSE06 on the channel's crystal in our DFT code (8 atoms): 28 s on 16 vCPUs (AMD EPYC).", "melt, quench and vibrations of the glass with PET-MAD, 6 runs (99 atoms): 1,245 to 2,985 s each on 4 vCPUs (AMD EPYC).", "r²SCAN relaxation of the glass in our DFT code, 6 runs (99 atoms): 154 to 745 s each on 16 vCPUs (AMD EPYC, Intel Xeon).", "levels of the glass in our DFT code, once with HSE06 and twice with dielectric-dependent PBE0, 6 runs (99 atoms): 181 to 401 s each on 16 vCPUs (AMD EPYC, Intel Xeon).", "melt and quench of the insulator on the channel with PET-MAD, 10 runs (243 atoms): 553 to 802 s each on 16 vCPUs (Intel Xeon).", "r²SCAN relaxation of the stack in our DFT code, 10 runs (243 atoms): 340 to 906 s each on 16 vCPUs (AMD EPYC, Intel Xeon)."]}